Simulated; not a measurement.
{"formula": "Cs2NpPu2Se6", "space_group": "C2/m", "property": "relaxed structure and formation energy", "method": {"name": "r²SCAN+rVV10", "program": "dft", "known_error": "On compounds of Pa to Cm in our tests, with or without rVV10, it missed over 50 measured formation enthalpies by 0.07 to 0.08 eV per atom and 147 volumes by 2.2% on average."}, "notes": ["A learned potential took the relaxation's first steps, and DFT finished it. No distortion of lower symmetry was looked for, except any that an order of spins or orbitals brings, so the crystal may be unstable against one.", "The hull is built from a list of measured and predicted phases of these elements, in the same method. Most of those were relaxed by a learned potential and then loosely by DFT, which in a few left the potential's cell as it was.", "In our tests the cohesive energies of Th to Cm missed by up to 1 eV per atom.", "The density takes Pu's mass number as 244.", "A label such as Se1 counts that element's sites, in the structure's order.", "The formation energy is relative to bcc Cs, α-Np, distorted δ-Pu (not its usual form, antiferromagnetic in r²SCAN+rVV10, unlike the real metal) and trigonal Se.", "Our list of phases has no other structure of this formula, so none was compared.", "A partly filled 5f shell has several states in r²SCAN, and a calculation can end in one that is up to 0.1 eV per atom above the lowest, with another gap and another ranking of the magnetic orders.", "The moments on neptunium and plutonium are the spins alone, without the orbital moment, which opposes the spin and is usually as large or larger. The real moments on neptunium and plutonium, and their order, may be quite different, or they may vanish. With five 5f electrons plutonium's real moment is about 1 μB at most, and with six it is zero, so a larger spin here doesn't mean a larger real moment.", "Neptunium and plutonium have no stable isotopes, so this crystal is radioactive.", "r²SCAN+rVV10 can choose the wrong magnetic order, or give one to a crystal that really has none."], "caution": "Some of these results are doubtful; see the notes after them.", "values": {"formation_energy_eV_per_atom": -1.779, "energy_above_hull_meV_per_atom": 1, "cohesive_energy_eV_per_atom": 4.51, "band_gap_eV": 0.59, "gap_is_direct": true, "least_direct_gap_eV": 0.59, "density_g_per_cm3": 6.17, "volume_Å3_per_atom": 35.84, "magnetic_order": "ferromagnetic", "kind_of_order_is_decided_in_this_method": false, "net_moment_μB_per_formula_unit": 13.0, "dimensions_of_bonding": 3, "is_polar": false, "nearest_neighbours_Å": {"Np–Se": 2.84, "Pu–Se": 2.92, "Cs–Se": 3.61}, "neighbours": {"Cs": "6 Se (2 at 3.61, 2 at 3.62 and 2 at 3.63 Å)", "Np": "6 Se (2 at 2.84 and 4 at 2.85 Å) [NpSe₆ octahedron, angles 86 to 94°]", "Pu": "6 Se (4 at 2.92 and 2 at 2.93 Å) [PuSe₆ octahedron, angles 84 to 95°]", "Se1": "1 Np at 2.84 Å, 2 Pu at 2.92 Å and 2 Cs at 3.61 Å", "Se2": "1 Np at 2.85 Å, 2 Pu at 2.92 and 2.93 Å and 2 Cs at 3.62 and 3.63 Å"}, "lowest_mixture_of_other_formulas": [{"formula": "CsPuSe2", "space_group": "P6_3/mmc", "share_of_atoms": 0.727, "formation_energy_eV_per_atom": -1.832, "structure_is_from": "Alexandria"}, {"formula": "NpSe2", "space_group": "Pbcm", "share_of_atoms": 0.273, "formation_energy_eV_per_atom": -1.643, "structure_is_by_analogy": true}], "energy_above_that_mixture_meV_per_atom": 1}, "structure": {"cell": {"a": 7.389, "b": 12.668, "c": 8.783, "beta": 106.47}, "sites": [["Cs", "4g", 0, 0.1691, 0], ["Np", "2c", 0, 0, 0.5], ["Pu", "4h", 0, 0.3334, 0.5], ["Se", "4i", 0.262, 0, 0.3173], ["Se", "8j", 0.2253, 0.1629, 0.6838]], "relaxed_in": "r²SCAN+rVV10", "before_relaxation": {"source": "a calculated one from the Alexandria database", "space_group": "C2/m", "cell": {"a": 7.338, "b": 12.692, "c": 8.877, "beta": 106.13}, "sites": [["Cs", "4g", 0, 0.1678, 0], ["Np", "2c", 0, 0, 0.5], ["Pu", "4h", 0, 0.3336, 0.5], ["Se", "4i", 0.2676, 0, 0.3205], ["Se", "8j", 0.2247, 0.1644, 0.6797]]}}, "notes_on_the_results": {"notes": ["Through its 6 Se, Np shares edges with 6 Pu. Through its 6 Se, Pu shares edges with 3 Np and 3 Pu. That count leaves out Cs.", "The magnetic order is undecided, since the states that were compared may fill their orbitals differently.", "The band gap is direct, at Γ. Both edges of the gap belong to the majority spin. r²SCAN puts the filled 5f levels of neptunium and plutonium too high and the empty ones too low, so the real gap may be much wider than r²SCAN's.", "Its bands and formation energy have no values with spin–orbit coupling, since the further runs for that didn't find the crystal's gap again, even without the coupling. In r²SCAN+rVV10 their gaps are 0.27 eV with it and 0.39 eV without it, on their own k-mesh."]}, "run_times": {"relaxation_and_ground_state": ["The learned potential PET-OMat, first guess at the structure, which DFT may not use (11 atoms): 12 s on 4 vCPUs (AMD EPYC).", "r²SCAN+rVV10 single point (11 atoms, 24 k-points, spin-polarised): 14 min on 4 vCPUs (Intel Xeon).", "r²SCAN+rVV10 single point, 16 runs (spin-polarised): from 49 s (11 atoms, 4×4×4 k-mesh, light settings) to 25 min (22 atoms, 32 k-points, light settings) on 16 vCPUs, summing to 1.9 h.", "r²SCAN+rVV10 relaxation, 2 runs (11 atoms, 100 k-points, spin-polarised): 2.6 min (2 steps) and 13 min (6 steps) on 16 vCPUs (Intel Xeon).", "r²SCAN+rVV10 relaxation (22 atoms, 50 k-points, spin-polarised, 4 steps): 16 min on 32 vCPUs (Intel Xeon).", "r²SCAN+rVV10 relaxation, with its SCF unconverged (22 atoms, 50 k-points, spin-polarised, 3 steps): 13 min on 16 vCPUs (Intel Xeon).", "r²SCAN+rVV10 single point with band energies, 3 runs (11 atoms, spin-polarised): from 90 s (30 k-points, bands at 13 k-points) to 3.1 min (100 k-points, bands at 105 k-points) on 16 vCPUs (Intel Xeon), summing to 6.9 min.", "r²SCAN+rVV10+SOC single point with band energies, 2 runs (11 atoms, 30 k-points): 18 min (bands at 13 k-points) and 44 min (with a search for the band edges over many further k-points) on 16 vCPUs (Intel Xeon).", "Together these used 66 vCPU-hours."]}}